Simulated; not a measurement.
{"material": "amorphous SiO₂/largely crystalline HfO₂ with an oxide layer of 50% Ce and 50% Nb", "family": "dipole layers between amorphous silica and largely crystalline hafnia", "design": {"dopant": "Nb", "codopant": "Ce", "share": 50}, "added_cations_1e14_per_cm2": {"Ce": 3.63, "Nb": 3.63}, "method": "Learned potentials made this structure. NEP89 quenched the two films, and PET-MAD relaxed them, and then, with every mass set to 25 u, melted the middle of the stack at 5000 K, held it at 3200 K for 4.5 ps, cooled it to 1400 K in 9 ps and then to 100 K, and relaxed it. r²SCAN at 500 eV (PAW, Γ point, dipole correction) then relaxed it for up to 12 steps, towards 0.12 eV/Å. Atoms tagged 0 stayed where the potentials put them, and those tagged 2 moved as one body. The undoped stacks' and crystalline oxides' values were calculated beforehand in the DFT code, with the same PAW files. A threshold shift is the vacuum step of a blank, which is the same stack with a layer of HfO₂, less this stack's.", "check_against_measurements": "This method missed its check: for six elements, differences between mean shifts were 0.32 V off, where 0.25 was allowed and predicting no change gives 0.44. That supports a large change's direction, and not its size. The other quantities are unchecked. No measured shift was compared for Ce. No measured shift was compared for Nb.", "limits": "There is no silicon channel, gate metal or fixed charge, and the layer was put at the interface by hand. The potentials have no explicit long-range electrostatics. PET-MAD's energies favour large dipoles more than r²SCAN's do, so it probably exaggerates differences between layers. The slab's free faces can set its gap. The melt's height is fixed by an assumed volume for each oxide, which the added thickness mostly repeats.", "note": "This is one small glass. Its step scatters from glass to glass by 0.6 to 1.2 V, depending on the layer, so only the mean of many is a prediction. A state's shares are as the DFT code divides it among the atoms, and another division would give other shares.", "zero_of_the_shifts": "The blank only adds HfO₂ to HfO₂, which should shift nothing, yet its vacuum step lies 0.26 ± 0.05 V from that of the stack with no layer, for an unknown cause. So the zero of these shifts is unsure by about that much, and those from the blank were mostly more negative than the measured ones.", "threshold_shift_of_all_cells_V": {"mean": -0.477, "standard_error": 0.052, "cells": 123, "mean_from_the_stack_with_no_layer": -0.204}, "r2SCAN": {"vacuum_step_hafnia_less_silica_eV": -1.442, "slab_gap_eV": 1.876, "highest_filled_state_shares": {"O": 0.93, "Si": 0.0, "Hf": 0.03, "Ce": 0.04, "Nb": 0.01}, "lowest_empty_state_shares": {"O": 0.03, "Si": 0.0, "Hf": 0.0, "Ce": 0.97, "Nb": 0.0}, "threshold_shift_V": -0.464, "largest_force_left_eV_per_angstrom": 0.099, "dopants": {"Ce": {"effective_coordination_number": 4.93, "oxygen_bond_angstrom": 2.233, "share_of_its_oxygens_on_Si": 0.4, "share_of_its_oxygens_on_Hf": 0.6}, "Nb": {"effective_coordination_number": 5.12, "oxygen_bond_angstrom": 1.935, "share_of_its_oxygens_on_Si": 0.19, "share_of_its_oxygens_on_Hf": 0.71}}, "Si_O_Si_bridges": 41, "oxygens_on_one_Si": 14, "O_O_bonds": 0}, "structure_from_the_learned_potentials": {"cell_angstrom": [10.5, 10.5, 30.0], "elements": "O O O O O Si O Si O O O O Si O Si O Si O Si O O O O Si O Si Si Si O Si O O O Si O Si Si O Si Si O O Si O O Si O Si O O O O O O O Si Si O O O O Si O O O O O O Si O O Si O Hf O O O O Hf Hf O O Hf O O Hf O O Hf O Hf O O O O O Hf O Hf O O O O O O O Hf O O O Hf Hf Hf O O Hf O Hf Hf O O O Hf Hf Hf O O O O O O Hf Hf Hf O O Hf O O O O O O Hf O Ce Nb Nb O O O O O Nb Nb Ce O O O O O O O O Ce O O Ce O O", "tags": "00010111010101100110000000010110111000000010110111001100010111111011110112222121121122112121222212112222122121122112121222111122211211121111121211111111111111111111111111", "positions_angstrom": [[1.98, 3.914, 7.988], [7.871, 2.614, 8.106], [5.545, 5.747, 6.61], [4.739, 7.844, 10.008], [4.013, 0.08, 6.03], [7.301, 3.876, 14.401], [4.944, 8.53, 12.33], [1.975, 2.961, 10.82], [9.98, 6.447, 5.228], [3.885, 8.042, 18.764], [4.756, 4.007, 8.378], [5.747, 1.746, 9.692], [0.583, 4.335, 8.718], [6.864, 9.742, 9.878], [6.38, 7.559, 12.542], [0.914, 9.46, 8.968], [7.845, 2.907, 6.491], [6.82, 6.383, 11.492], [2.013, 0.096, 9.605], [8.814, 4.104, 5.97], [8.344, 1.584, 5.656], [6.611, 7.559, 8.287], [1.002, 4.284, 5.574], [5.262, 9.753, 6.646], [1.362, 9.98, 6.454], [8.335, 0.04, 6.178], [10.143, 5.045, 6.069], [7.463, 10.208, 12.999], [5.351, 8.254, 6.023], [2.145, 1.347, 15.811], [5.713, 5.87, 17.186], [2.798, 0.661, 8.282], [1.169, 4.338, 10.265], [6.868, 0.8, 10.402], [1.157, 6.291, 13.881], [9.176, 7.733, 5.867], [5.084, 4.227, 6.808], [10.095, 8.07, 7.164], [2.203, 3.553, 6.4], [0.196, 9.522, 7.519], [6.27, 3.27, 6.24], [4.989, 9.603, 8.233], [3.755, 8.425, 11.152], [9.394, 0.018, 7.433], [8.341, 1.513, 10.285], [4.959, 3.185, 9.771], [2.123, 1.965, 6.095], [2.508, 6.964, 13.269], [6.595, 0.653, 11.986], [5.743, 4.116, 10.828], [6.756, 10.362, 6.517], [8.835, 9.25, 5.249], [2.617, 7.415, 11.697], [2.72, 8.27, 14.218], [10.26, 2.956, 8.89], [2.582, 0.539, 6.682], [6.294, 7.138, 6.74], [3.017, 9.779, 10.623], [7.734, 7.048, 6.059], [0.124, 8.376, 16.59], [8.273, 4.214, 10.284], [7.118, 4.76, 11.362], [2.567, 2.878, 16.174], [7.454, 7.926, 16.625], [1.444, 1.42, 10.4], [10.331, 5.324, 7.671], [3.496, 2.92, 10.311], [7.526, 4.272, 12.833], [8.721, 2.852, 9.45], [9.683, 4.609, 19.88], [3.7, 4.014, 5.992], [5.862, 8.669, 9.179], [8.722, 10.362, 18.04], [1.743, 7.272, 23.244], [5.241, 0.589, 24.772], [10.493, 0.902, 22.945], [5.24, 3.396, 24.71], [1.482, 6.119, 18.302], [8.744, 2.022, 23.239], [3.416, 0.96, 20.306], [7.808, 2.335, 14.592], [1.741, 0.589, 24.767], [2.19, 4.187, 17.731], [4.725, 9.911, 20.619], [5.244, 8.649, 24.718], [5.244, 7.273, 23.248], [3.165, 2.538, 19.063], [1.91, 2.06, 21.212], [3.494, 9.938, 24.343], [1.867, 7.281, 21.071], [10.495, 9.94, 24.341], [3.091, 5.382, 16.17], [3.492, 0.904, 22.952], [8.743, 5.837, 24.769], [5.238, 5.836, 24.771], [6.997, 8.681, 22.766], [4.872, 5.817, 15.147], [10.493, 6.156, 22.949], [7.8, 4.646, 20.916], [3.809, 4.906, 18.836], [1.741, 5.836, 24.765], [3.492, 6.156, 22.949], [1.739, 3.396, 24.704], [6.992, 6.157, 22.956], [3.602, 5.776, 13.55], [3.486, 3.426, 22.754], [10.49, 4.685, 24.334], [5.698, 10.029, 17.102], [10.492, 8.676, 22.763], [8.661, 10.075, 21.227], [0.163, 2.975, 20.467], [3.489, 4.686, 24.335], [5.242, 2.022, 23.242], [8.734, 2.749, 21.163], [4.402, 7.77, 16.085], [6.994, 9.939, 24.347], [4.752, 2.149, 21.146], [1.742, 2.021, 23.236], [6.887, 1.027, 17.789], [1.746, 8.647, 24.713], [8.741, 3.398, 24.708], [10.488, 3.427, 22.751], [5.754, 8.058, 17.636], [8.957, 8.318, 17.768], [0.045, 9.774, 20.862], [5.079, 7.399, 21.16], [6.991, 3.43, 22.756], [6.993, 0.907, 22.958], [8.744, 8.648, 24.721], [1.37, 0.718, 17.109], [10.282, 8.366, 19.576], [6.991, 4.687, 24.34], [6.832, 9.588, 20.722], [3.594, 3.869, 20.657], [6.671, 0.763, 19.63], [8.748, 0.59, 24.769], [0.27, 6.33, 19.938], [5.737, 4.101, 14.757], [1.635, 4.546, 20.452], [8.744, 6.45, 21.205], [6.058, 7.05, 14.029], [3.501, 8.68, 22.762], [10.5, 0.977, 19.698], [8.744, 7.275, 23.249], [2.019, 3.181, 12.405], [1.556, 4.079, 14.236], [3.539, 8.264, 20.543], [5.664, 4.452, 18.422], [5.777, 2.77, 17.679], [9.593, 0.847, 15.893], [7.102, 8.381, 19.196], [8.126, 4.767, 15.484], [8.548, 2.375, 17.656], [9.601, 1.653, 14.232], [10.112, 1.209, 17.758], [9.183, 4.565, 17.296], [10.061, 3.394, 13.738], [1.125, 1.577, 14.555], [6.63, 10.197, 14.374], [2.156, 9.872, 20.572], [9.421, 6.449, 18.238], [0.618, 4.807, 16.244], [7.556, 8.668, 12.464], [7.47, 4.721, 18.909], [4.691, 9.456, 14.785], [8.988, 0.297, 13.05], [3.41, 0.489, 15.36], [1.702, 7.177, 16.291], [0.463, 3.038, 18.278], [5.634, 4.531, 20.467]]}, "structure_after_r2SCAN": {"cell_angstrom": [10.5, 10.5, 30.0], "elements": "O O O O O Si O Si O O O O Si O Si O Si O Si O O O O Si O Si Si Si O Si O O O Si O Si Si O Si Si O O Si O O Si O Si O O O O O O O Si Si O O O O Si O O O O O O Si O O Si O Hf O O O O Hf Hf O O Hf O O Hf O O Hf O Hf O O O O O Hf O Hf O O O O O O O Hf O O O Hf Hf Hf O O Hf O Hf Hf O O O Hf Hf Hf O O O O O O Hf Hf Hf O O Hf O O O O O O Hf O Ce Nb Nb O O O O O Nb Nb Ce O O O O O O O O Ce O O Ce O O", "tags": "00010111010101100110000000010110111000000010110111001100010111111011110112222121121122112121222212112222122121122112121222111122211211121111121211111111111111111111111111", "positions_angstrom": [[1.98, 3.914, 7.988], [7.871, 2.614, 8.106], [5.545, 5.747, 6.61], [4.726, 7.833, 10.021], [4.013, 0.08, 6.03], [7.308, 3.787, 14.423], [4.907, 8.46, 12.373], [1.97, 2.938, 10.805], [9.98, 6.447, 5.228], [3.835, 7.812, 18.882], [4.756, 4.007, 8.378], [5.743, 1.724, 9.708], [0.583, 4.335, 8.718], [6.855, 9.725, 9.888], [6.331, 7.489, 12.596], [0.914, 9.46, 8.968], [7.845, 2.907, 6.491], [6.775, 6.319, 11.549], [2.016, 0.075, 9.603], [8.814, 4.104, 5.97], [8.344, 1.584, 5.656], [6.611, 7.559, 8.287], [1.002, 4.284, 5.574], [5.262, 9.753, 6.646], [1.362, 9.98, 6.454], [8.335, 0.04, 6.178], [10.143, 5.045, 6.069], [7.426, 10.136, 13.024], [5.351, 8.254, 6.023], [2.085, 1.14, 15.864], [5.654, 5.658, 17.291], [2.798, 0.661, 8.282], [1.171, 4.333, 10.267], [6.866, 0.78, 10.418], [1.148, 6.148, 13.935], [9.176, 7.733, 5.867], [5.084, 4.227, 6.808], [10.095, 8.07, 7.164], [2.203, 3.553, 6.4], [0.196, 9.522, 7.519], [6.27, 3.27, 6.24], [4.989, 9.603, 8.233], [3.732, 8.376, 11.181], [9.394, 0.018, 7.433], [8.338, 1.494, 10.285], [4.954, 3.167, 9.767], [2.123, 1.965, 6.095], [2.495, 6.854, 13.332], [6.599, 0.609, 12.006], [5.73, 4.078, 10.846], [6.756, 10.362, 6.517], [8.835, 9.25, 5.249], [2.617, 7.352, 11.768], [2.698, 8.119, 14.329], [10.26, 2.956, 8.89], [2.582, 0.539, 6.682], [6.294, 7.138, 6.74], [2.988, 9.726, 10.64], [7.734, 7.048, 6.059], [0.042, 8.122, 16.691], [8.263, 4.186, 10.31], [7.104, 4.708, 11.393], [2.518, 2.667, 16.237], [7.393, 7.68, 16.734], [1.441, 1.397, 10.39], [10.331, 5.324, 7.671], [3.485, 2.906, 10.295], [7.521, 4.21, 12.86], [8.718, 2.839, 9.453], [9.623, 4.318, 19.954], [3.7, 4.014, 5.992], [5.85, 8.661, 9.186], [8.689, 10.119, 18.06], [1.684, 6.991, 23.356], [5.182, 0.308, 24.883], [10.434, 0.622, 23.057], [5.181, 3.116, 24.821], [1.378, 5.827, 18.376], [8.685, 1.741, 23.351], [3.364, 0.691, 20.417], [7.789, 2.239, 14.579], [1.682, 0.309, 24.878], [2.15, 3.94, 17.814], [4.674, 9.65, 20.764], [5.186, 8.369, 24.829], [5.185, 6.992, 23.36], [3.107, 2.276, 19.167], [1.862, 1.8, 21.319], [3.435, 9.657, 24.455], [1.806, 7.013, 21.174], [10.436, 9.659, 24.453], [3.063, 5.189, 16.242], [3.434, 0.623, 23.063], [8.684, 5.556, 24.881], [5.179, 5.555, 24.883], [6.938, 8.4, 22.878], [4.845, 5.696, 15.227], [10.434, 5.875, 23.061], [7.742, 4.359, 21.006], [3.748, 4.653, 18.948], [1.682, 5.555, 24.876], [3.434, 5.876, 23.061], [1.68, 3.116, 24.816], [6.933, 5.876, 23.068], [3.586, 5.663, 13.619], [3.427, 3.145, 22.866], [10.431, 4.405, 24.445], [5.66, 9.81, 17.182], [10.434, 8.396, 22.875], [8.606, 9.814, 21.336], [0.105, 2.703, 20.575], [3.43, 4.405, 24.447], [5.183, 1.741, 23.354], [8.685, 2.468, 21.269], [4.393, 7.587, 16.179], [6.935, 9.658, 24.459], [4.688, 1.883, 21.258], [1.683, 1.74, 23.347], [6.852, 0.81, 17.906], [1.687, 8.367, 24.824], [8.683, 3.117, 24.82], [10.429, 3.146, 22.862], [5.705, 7.849, 17.751], [8.889, 8.061, 17.888], [-0.009, 9.498, 20.974], [5.027, 7.125, 21.271], [6.932, 3.15, 22.868], [6.934, 0.626, 23.069], [8.686, 8.368, 24.833], [1.304, 0.486, 17.148], [10.221, 8.101, 19.686], [6.932, 4.406, 24.452], [6.773, 9.325, 20.844], [3.534, 3.596, 20.767], [6.614, 0.49, 19.727], [8.689, 0.31, 24.88], [0.195, 6.048, 20.047], [5.746, 4.01, 14.799], [1.566, 4.285, 20.578], [8.702, 6.16, 21.3], [5.996, 6.986, 14.089], [3.443, 8.399, 22.873], [10.459, 0.708, 19.797], [8.685, 6.995, 23.361], [2.002, 3.107, 12.398], [1.56, 3.916, 14.276], [3.482, 7.996, 20.665], [5.607, 4.225, 18.516], [5.742, 2.551, 17.747], [9.533, 0.846, 15.977], [7.064, 8.137, 19.308], [8.146, 4.648, 15.522], [8.498, 2.157, 17.878], [9.58, 1.528, 14.269], [10.071, 0.984, 17.862], [9.141, 4.324, 17.367], [10.073, 3.26, 13.782], [1.102, 1.374, 14.578], [6.599, 10.113, 14.405], [2.104, 9.604, 20.69], [9.331, 6.182, 18.35], [0.583, 4.596, 16.282], [7.502, 8.596, 12.496], [7.407, 4.493, 18.999], [4.698, 9.29, 14.889], [8.967, 0.172, 13.092], [3.362, 0.28, 15.455], [1.596, 6.907, 16.333], [0.434, 2.798, 18.343], [5.582, 4.258, 20.559]]}, "run_times": ["melt and quench of 2 cells with the learned potential PET-MAD, 64 runs (170 atoms): 2,594 to 6,460 s each on 4 vCPUs (AMD EPYC, Intel Xeon).", "r²SCAN relaxation, 128 runs (170 atoms): 470 to 13,228 s each on 16 vCPUs (AMD EPYC, Intel Xeon).", "HSE06 single point, 4 runs (170 atoms): 803 to 1,091 s each on 16 vCPUs (AMD EPYC)."]}